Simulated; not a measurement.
{"formula": "ScMg2", "space_group": "Cmcm", "property": "orbital make-up of the electronic states", "method": {"name": "r²SCAN, with Löwdin's projections of the states", "program": "our DFT code", "known_error": "In our tests on 61 crystals, our DFT code and VASP agreed within 0.05 eV on a centre and 1 point on a share nine times in ten, but another choice of orbitals often changes a share by 10 to 60% of itself, and typically moves a centre by 0.1 eV, or by 0.3 for an early metal's d and 0.7 for a metal's p."}, "notes": ["Our DFT code projects the states on free atoms' orbitals, made orthogonal by Löwdin's method, and our own script averages over energy, so counts and shares are approximate.", "A shell's centre is the mean energy of the middle 80% of its filled states, over all its element's atoms, and its marks are the means around their 10% and 90% points. Its count includes its share of the bonds, so a formally empty shell has one too.", "Energies are from the Fermi level, and states are counted down to −17 eV. A shell may have gaps between its marks, so its centre is a mean and needn't be a level. Weight in a distant band can pull a mark far out, and the centre too.", "Densities of states are of both spins, and are converged to about 5%, except beside narrow peaks and in dips. Those at the Fermi level are averaged over about 0.1 eV, so beside a steep edge they take in its tail.", "The rest of the states lies in shells that aren't named, such as most elements' outer s, or in no orbital, as between the atoms. Most metals' empty p shells aren't projected on, so their neighbours' counts and shares take in part of that weight.", "The d shell of Sc is wide enough to take in part of the neighbours' states, so its weight in the filled states and at the Fermi level can be too high."], "caution": "The crystal's structure or ground state is in some doubt; see the notes after the results.", "values": {"filled_shells": {"Sc 3d": {"electrons_per_atom": 2.1, "centre_eV": -0.95, "lower_mark_eV": -2.5, "upper_mark_eV": -0.1}}, "states_at_the_fermi_level_per_eV_per_atom": 0.82, "mean_states_per_eV_per_atom_in_ranges_from_the_fermi_level": {"−1.5 to 0 eV": 0.67, "−0.3 to 0 eV": 0.88, "0 to 0.3 eV": 0.79, "0 to 1.5 eV": 0.78}, "shares_at_the_fermi_level_percent": {"Sc 3d": 63, "the rest": 37}, "states_at_the_fermi_level_per_eV_per_atom_of_its_element": {"Sc 3d": 1.56}}, "structure": {"cell": {"a": 3.283, "b": 16.404, "c": 5.173}, "sites": [["Sc", "4c", 0, 0.0583, 0.25], ["Mg", "4c", 0, 0.3909, 0.25], ["Mg", "4c", 0, 0.7263, 0.25]], "relaxed_in": "r²SCAN", "starting_structure": "a calculated one from the Materials Project"}, "ground_state": {"method": "r²SCAN", "program": "our DFT code", "energy_above_hull_meV_per_atom": 15, "magnetic_order": "ferromagnetic", "kind_of_order_is_decided_in_this_method": false}, "notes_on_the_results": {"notes": ["Within 1.5 eV of the Fermi level the density of states, per eV and atom and averaged over about 0.1 eV, is highest (0.99) at +0.70 eV. Within 1.5 eV of the Fermi level it is lowest (0.45) at −1.35 eV.", "The remaining notes are on the crystal's structure and ground state.", "Another structure of this formula, one built by analogy in space group I4/mmm, lies 8 meV per atom below the crystal.", "The magnetic order is undecided, since the lowest states are too close to rank with confidence. DFT often gives a metal weak moments that the real one lacks, so this one's may not be real."]}, "run_times": {"this_property": ["Our DFT code, r²SCAN single point with density of states, 2 runs (6 atoms, 5,200-point k-mesh for the density of states, spin-polarised): 63 s (847 k-points) and 3.2 min (3,179 k-points) on 16 vCPUs (Intel Xeon)."]}}